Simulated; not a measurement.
{"formula": "Pd2ZnAl4", "space_group": "P4/mmm", "property": "relaxed structure and formation energy", "method": {"name": "r²SCAN", "program": "dft", "known_error": "On alloys and other crystals with few anions or none in our tests, it missed measured formation enthalpies by 0.05 eV per atom and volumes by 1.5% on average. Its competing phases and elements may have used any of our builds. Put on one zero, their energies agreed within 0.13 meV per atom in nine of ten, but about one magnetic run in fifty ended in another state."}, "notes": ["A learned potential took the relaxation's first steps, and DFT finished it. No distortion of lower symmetry was looked for, except any that an order of spins or orbitals brings, so the crystal may be unstable against one.", "The hull is built from a list of measured and predicted phases of these elements, in the same method. Most of those were relaxed by a learned potential and then loosely by DFT, which in a few left the potential's cell as it was.", "In our tests the cohesive energies of 22 transition metals missed by 0.4 eV per atom on average, and a compound carries its elements' errors in proportion.", "The states at the Fermi level are averaged over about 0.1 eV.", "A label such as Pd1 counts that element's sites, in the structure's order.", "The formation energy is relative to fcc Pd (ferromagnetic in r²SCAN, unlike the real metal; the moments lower that metal by about 10 meV per Pd atom), hcp Zn and fcc Al.", "Our list of phases has no other structure of this formula, so none was compared."], "values": {"formation_energy_eV_per_atom": -0.519, "energy_above_hull_meV_per_atom": 60, "cohesive_energy_eV_per_atom": 3.95, "band_gap_eV": 0.0, "states_at_fermi_level_per_eV_per_atom": 0.24, "unenhanced_sommerfeld_coefficient_mJ_per_K2_per_mol_of_atoms": 0.56, "density_g_per_cm3": 5.9, "volume_Å3_per_atom": 15.52, "magnetic_order": "none", "dimensions_of_bonding": 3, "is_polar": false, "nearest_neighbours_Å": {"Pd–Al": 2.53, "Zn–Al": 2.69}, "neighbours": {"Pd1": "8 Al at 2.53 Å [cube]", "Pd2": "8 Al at 2.69 Å and 4 Zn at 2.91 Å [cuboctahedron]", "Zn": "8 Al at 2.69 Å and 4 Pd at 2.91 Å", "Al": "4 Pd (2 at 2.53 and 2 at 2.69 Å), 2 Zn at 2.69 Å and 5 Al (4 at 2.91 and 1 at 2.95 Å)"}, "lowest_mixture_of_other_formulas": [{"formula": "Pd2Al3", "space_group": "P-3m1", "share_of_atoms": 0.571, "formation_energy_eV_per_atom": -0.804, "structure_is_from": "the Materials Project"}, {"formula": "PdZnAl4", "space_group": "I4_1/amd", "share_of_atoms": 0.343, "formation_energy_eV_per_atom": -0.348, "structure_is_by_analogy": true}, {"formula": "Zn", "share_of_atoms": 0.086}], "energy_above_that_mixture_meV_per_atom": 60}, "structure": {"cell": {"a": 4.119, "c": 6.406}, "sites": [["Pd", "1a", 0, 0, 0], ["Pd", "1d", 0.5, 0.5, 0.5], ["Zn", "1b", 0, 0, 0.5], ["Al", "4i", 0, 0.5, 0.2303]], "relaxed_in": "r²SCAN", "before_relaxation": {"source": "a calculated one from the Alexandria database", "space_group": "P4/mmm", "cell": {"a": 4.088, "c": 6.67}, "sites": [["Pd", "1a", 0, 0, 0], ["Pd", "1d", 0.5, 0.5, 0.5], ["Zn", "1b", 0, 0, 0.5], ["Al", "4i", 0, 0.5, 0.2286]]}}, "notes_on_the_results": {"notes": ["No lower state came from starting with parallel spins."]}, "run_times": {"relaxation_and_ground_state": ["The learned potential PET-MAD, first guess at the structure, which DFT may not use (7 atoms): 10 s on 4 vCPUs (Intel Xeon).", "r²SCAN single point, 5 runs (7 atoms): from 6 s (294 k-points, light settings) to 10 s (810 k-points) on 4 vCPUs (AMD EPYC), summing to 38 s.", "r²SCAN relaxation (7 atoms, 384 k-points, 6 steps): 13 s on 4 vCPUs (AMD EPYC).", "r²SCAN relaxation (7 atoms, 810 k-points, 9 steps): 7 s on 16 vCPUs (AMD EPYC).", "r²SCAN single point with band energies (7 atoms, 384 k-points, bands at 193 k-points): 9 s on 4 vCPUs (AMD EPYC).", "Together these used 6.5 vCPU-minutes."]}}